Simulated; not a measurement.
{"series": "Core levels after a step on β-Si₃N₄(0001) with 6.0 NH₂ and 6.0 NH per nm²: AlL₃ binds at N–H and loses L as HL", "what_changes": "the ligand L", "about": "These values are gathered from the members' own records, and the series may have further members that aren't given here. A pair of members is compared in the methods that have both. The methods disagree on it if two put it in opposite orders, each by more than any stated margin, and it's otherwise too close to tell if one is within that margin. Signs are counted likewise. A percentage is null where the mean size is within the margin. Agreement between methods doesn't show that they're right.", "quantities": [{"quantity": "Al 2p3/2 binding energy from the clean face's vacuum level, in eV", "methods_and_checks": ["Plane-wave PAW DFT in VASP 6.6.1, as the difference of total energies with and without a core hole, corrected on a surface for the hole's periodic images. Each functional takes the same structure, which r²SCAN+rVV10 in our DFT code relaxed, mostly from a learned potential's proposal. Each element's binding energies are tied to one measured line, so the functionals' agreement on their size shows little, and it's their changes between members that test them. The runs have a frozen core, and on our test molecules r²SCAN's 2p shifts of Al, Si, P and S were on average 6 to 7% larger than all-electron PySCF's, by up to 0.6 eV, and some metals' were off by as large a share or more. A small shift whose initial- and final-state parts nearly cancel can be off by a larger one. A member with unlike atoms of an element gives the sort that its note names. Unless the quantity names an element, that atom can be of another element from one member to the next, as the one that binds comes first. Outside metals each face has its own zero, its vacuum level, so a change of binding energy between faces includes that of their potentials, and spectra wouldn't show it as it stands. Members can differ in their site and coverage, and their own records have the known errors."], "members": [{"member": "Cl (monomer)", "note": "2p3/2 of Al in AlCl2, bonded to 2 Cl, and to 3 N of the surface; its sort is unchecked against measurements", "r²SCAN": 78.4, "HSE06": 78.35, "PBEsol": 78.15}, {"member": "Et (monomer)", "note": "2p3/2 of Al in C4H10Al, bonded to 2 C, and to 3 N of the surface; its sort is unchecked against measurements", "r²SCAN": 76.51, "HSE06": 76.45, "PBEsol": 76.38}, {"member": "Me (monomer)", "note": "2p3/2 of Al in C2H6Al, bonded to 2 C, and to 3 N of the surface; its sort is unchecked against measurements", "r²SCAN": 76.68, "HSE06": 76.62, "PBEsol": 76.55}], "agreement": {"margin": 0.1, "all methods": {"on_each_member's_sign": {"agree": 3, "disagree": 0}, "on_each_pair's_order": {"agree": 3, "disagree": 0}}, "HSE06 against r²SCAN": {"on_each_member's_sign": {"agree": 3, "disagree": 0}, "on_each_pair's_order": {"agree": 3, "disagree": 0}, "mean_difference": -0.0567, "mean_absolute_difference_as_percent_of_the_mean_size": 0.1, "mean_absolute_difference_in_changes_between_members_as_percent_of_their_mean_size": 0.5}, "PBEsol against r²SCAN": {"on_each_member's_sign": {"agree": 3, "disagree": 0}, "on_each_pair's_order": {"agree": 3, "disagree": 0}, "mean_difference": -0.17, "mean_absolute_difference_as_percent_of_the_mean_size": 0.2, "mean_absolute_difference_in_changes_between_members_as_percent_of_their_mean_size": 6.3}}}, {"quantity": "shift from the substrate's own line, of a surface atom that the species has changed, in eV", "methods_and_checks": ["Plane-wave PAW DFT in VASP 6.6.1, as the difference of total energies with and without a core hole, corrected on a surface for the hole's periodic images. Each functional takes the same structure, which r²SCAN+rVV10 in our DFT code relaxed, mostly from a learned potential's proposal. Each element's binding energies are tied to one measured line, so the functionals' agreement on their size shows little, and it's their changes between members that test them. The runs have a frozen core, and on our test molecules r²SCAN's 2p shifts of Al, Si, P and S were on average 6 to 7% larger than all-electron PySCF's, by up to 0.6 eV, and some metals' were off by as large a share or more. A small shift whose initial- and final-state parts nearly cancel can be off by a larger one. A member with unlike atoms of an element gives the sort that its note names. Unless the quantity names an element, that atom can be of another element from one member to the next, as the one that binds comes first. Outside metals each face has its own zero, its vacuum level, so a change of binding energy between faces includes that of their potentials, and spectra wouldn't show it as it stands. Members can differ in their site and coverage, and their own records have the known errors."], "members": [{"member": "Cl (monomer)", "note": "1s of surface N bonded to 2 Si, and to Al of the species; its sort is unchecked against measurements", "r²SCAN": -0.37, "HSE06": -0.35, "PBEsol": -0.34}, {"member": "Et (monomer)", "note": "1s of surface N bonded to 2 Si, and to Al of the species; its sort is unchecked against measurements", "r²SCAN": -0.6, "HSE06": -0.59, "PBEsol": -0.57}, {"member": "Me (monomer)", "note": "1s of surface N bonded to 2 Si, and to Al of the species; its sort is unchecked against measurements", "r²SCAN": -0.58, "HSE06": -0.56, "PBEsol": -0.54}], "agreement": {"margin": 0.1, "all methods": {"on_each_member's_sign": {"agree": 3, "disagree": 0}, "on_each_pair's_order": {"agree": 2, "disagree": 0, "too_close_to_tell": 1}}, "HSE06 against r²SCAN": {"on_each_member's_sign": {"agree": 3, "disagree": 0}, "on_each_pair's_order": {"agree": 2, "disagree": 0, "too_close_to_tell": 1}, "mean_difference": 0.0167, "mean_absolute_difference_as_percent_of_the_mean_size": 3.2, "mean_absolute_difference_in_changes_between_members_as_percent_of_their_mean_size": 4.3}, "PBEsol against r²SCAN": {"on_each_member's_sign": {"agree": 3, "disagree": 0}, "on_each_pair's_order": {"agree": 2, "disagree": 0, "too_close_to_tell": 1}, "mean_difference": 0.0333, "mean_absolute_difference_as_percent_of_the_mean_size": 6.5, "mean_absolute_difference_in_changes_between_members_as_percent_of_their_mean_size": 4.3}}}, {"quantity": "C 1s binding energy from the clean face's vacuum level, in eV", "methods_and_checks": ["Plane-wave PAW DFT in VASP 6.6.1, as the difference of total energies with and without a core hole, corrected on a surface for the hole's periodic images. Each functional takes the same structure, which r²SCAN+rVV10 in our DFT code relaxed, mostly from a learned potential's proposal. Each element's binding energies are tied to one measured line, so the functionals' agreement on their size shows little, and it's their changes between members that test them. The runs have a frozen core, and on our test molecules r²SCAN's 2p shifts of Al, Si, P and S were on average 6 to 7% larger than all-electron PySCF's, by up to 0.6 eV, and some metals' were off by as large a share or more. A small shift whose initial- and final-state parts nearly cancel can be off by a larger one. A member with unlike atoms of an element gives the sort that its note names. Unless the quantity names an element, that atom can be of another element from one member to the next, as the one that binds comes first. Outside metals each face has its own zero, its vacuum level, so a change of binding energy between faces includes that of their potentials, and spectra wouldn't show it as it stands. Members can differ in their site and coverage, and their own records have the known errors."], "members": [{"member": "Et (monomer)", "note": "1s of C in C4H10Al, bonded to 2 H, C and Al; its sort is unchecked against measurements", "r²SCAN": 286.82, "HSE06": 286.85, "PBEsol": 286.95}, {"member": "Me (monomer)", "note": "1s of C in C2H6Al, bonded to 3 H and Al; its sort is unchecked against measurements", "r²SCAN": 286.84, "HSE06": 286.86, "PBEsol": 286.94}], "agreement": {"margin": 0.1, "all methods": {"on_each_member's_sign": {"agree": 2, "disagree": 0}, "on_each_pair's_order": {"agree": 0, "disagree": 0, "too_close_to_tell": 1}}, "HSE06 against r²SCAN": {"on_each_member's_sign": {"agree": 2, "disagree": 0}, "on_each_pair's_order": {"agree": 0, "disagree": 0, "too_close_to_tell": 1}, "mean_difference": 0.025, "mean_absolute_difference_as_percent_of_the_mean_size": 0.0, "mean_absolute_difference_in_changes_between_members_as_percent_of_their_mean_size": null}, "PBEsol against r²SCAN": {"on_each_member's_sign": {"agree": 2, "disagree": 0}, "on_each_pair's_order": {"agree": 0, "disagree": 0, "too_close_to_tell": 1}, "mean_difference": 0.115, "mean_absolute_difference_as_percent_of_the_mean_size": 0.0, "mean_absolute_difference_in_changes_between_members_as_percent_of_their_mean_size": null}}}]}